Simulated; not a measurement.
{"formula": "TiNbZnSn", "space_group": "Pmmm", "property": "optical response and colour of a metal", "method": {"name": "r²SCAN", "program": "dft", "known_error": "In our tests on 21 metals, its reflectance near 633 nm missed the measured one by 4 percentage points in the median, but by 19 to 28 in copper, TiN and AuAl₂, and in an earlier test by 38 in VN."}, "notes": ["The spectrum is that of independent particles, without local fields or spin–orbit coupling. The free electrons' damping isn't calculated, but taken as 0.1 eV. The transitions between bands are smeared by 0.1 eV, and their lifetimes, which would smooth peaks and dips, are left out.", "A reflectance is a flat surface's at normal incidence, and the colour is that of its mirror reflection in daylight. They and ε are means over polarisations. The film is free-standing and has that mean ε, and the sunlight is AM1.5G. The sphere is far smaller than the wavelength, and a value for a range is a mean over photon energy.", "The lowest plasmon is taken as the first energy at which ε₁ rises through zero with an ε₂ under 2, or under 5 if that zero is sharp. The strongest peak of energy loss can lie far higher. Over 8 eV ε₁ often grazes zero, so the plasmon can be many eV wide, and another zero could have counted. Its energy hasn't been tested against measurement."], "structure": {"cell": {"a": 3.96, "b": 4.058, "c": 4.308}, "sites": [["Ti", "1a", 0, 0, 0], ["Nb", "1f", 0.5, 0.5, 0], ["Zn", "1g", 0, 0.5, 0.5], ["Sn", "1d", 0.5, 0, 0.5]], "relaxed_in": "r²SCAN", "starting_structure": "a calculated one from the Alexandria database"}, "values": {"unscreened_plasma_energy_of_free_electrons_eV": 4.65, "least_unscreened_plasma_energy_over_polarisations_eV": 4.49, "polarisation_of_plasmon_and_onset": "none, as they are those of the mean ε", "lowest_plasmon_eV": 16.44, "interband_onset_eV": null, "reflectance_percent": {"450 nm": 46, "550 nm": 48, "633 nm": 50, "650 nm": 51}, "permittivity_at_633_nm": {"ε1": 0.79, "ε2": 17}, "interband_ε2": {"0.5 eV": 55, "0.75 eV": 54, "1 eV": 31, "1.25 eV": 24, "1.5 eV": 18, "2 eV": 17, "3 eV": 13, "5 eV": 14}, "colour_CIELAB": {"L*": 75, "a*": 1, "b*": 3, "C*": 3}, "sunlight_absorbed_by_an_opaque_piece_percent": 44, "daylight_through_a_10_nm_film_percent": 27, "width_of_hyperbolic_range_eV": 0.0, "absorption_of_a_small_sphere_in_water_um2_per_um3": {"400 to 700 nm": 16, "700 to 1350 nm": 6.4}, "mean_interband_ε2_from_800_to_2500_nm": 36}, "ground_state": {"method": "r²SCAN", "program": "dft", "energy_above_hull_meV_per_atom": 77, "magnetic_order": "none"}, "notes_on_the_results": {"notes": ["The free electrons' plasma energy is 4.65 eV (4.7 along a, 4.7 along b and 4.5 along c). The mean ε₁ first rises through zero at 1.69 eV, but with an ε₂ of 19 that is too damped to count as a plasmon. The lowest zero that is sharp, or has little loss, is the plasmon at 16.44 eV.", "Up to 8 eV, the mean ε₂ of the transitions between bands has local peaks of 61 at 0.6 eV and 14 at 4.9 eV. It is already over 1 at 0.3 eV, the lowest energy that is looked at, so no onset is given. A clear window, in which it stays under 1 just above the plasmon, is looked for only where the plasmon lies under 5 eV.", "At 633 nm, depending on the polarisation, it reflects 50% along a, 53% along b and 48% along c, a contrast of 5 points.", "The absorption of a small sphere of it in water has no strong, clear peak between 0.5 and 5 eV, but rises to 36 μm² per μm³ by 5 eV. The sphere's plasmon needs ε₁ near −3.5 and a small ε₂.", "From 5.46 eV to 6.12 eV, ε₁ is negative for one polarisation and positive for another, and that is the widest of several such stretches. But to count as hyperbolic it has to be larger in size than ε₂ in both, and no such range is 0.05 eV wide. Within that stretch it comes nearest at 5.72 eV, where ε is −4.5 + 14i along a, −2.4 + 14i along b and 0.95 + 9.1i along c."]}, "run_times": {"this_property": ["r²SCAN single point with independent-particle optics (4 atoms, 864 k-points, 432-point k-mesh for the optics, 59 bands, k·p interpolation between the k-points): 55 s on 4 vCPUs (Intel Xeon)."]}}